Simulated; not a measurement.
{"formula": "PdSeF6", "space_group": "R-3", "property": "effective masses", "method": {"name": "r²SCAN without spin–orbit coupling or phonons, as the bare bands' conductivity masses, averaged over each edge's carriers at 300 K", "program": "The DFT code and BoltzTraP2 26.3.1"}, "notes": ["A carrier's mass is the harmonic mean over directions.", "The distance to the next band is the least at one k-point, among the states within 0.1 eV of the edge.", "The masses are averaged over magnetic domains.", "The moments are held in their order, which a real crystal may have lost at 300 K. Another order, even of nearly the same energy, can halve or double a heavy mass.", "The remaining notes are on the crystal's structure and ground state.", "r²SCAN can choose the wrong magnetic order, or give one to a crystal that really has none."], "caution": "Some of these results are doubtful; see the notes after them.", "structure": {"cell": {"a": 5.18, "c": 14.426}, "sites": [["Pd", "3a", 0, 0, 0], ["Se", "3b", 0, 0, 0.5], ["F", "18f", 0.0135, 0.3106, 0.5782]], "relaxed_in": "r²SCAN", "starting_structure": "a calculated one from the Alexandria database"}, "values": {"electron_mass_mₑ": 7.4, "electron_masses_by_direction_mₑ": {"in the ab plane": 5.8, "along c": 16}, "electron_density_of_states_mass_mₑ": 11, "effective_density_of_conduction_states_at_300_K_per_cm3": 8.8e+20, "distance_to_the_next_conduction_band_of_its_spin_eV": 0.02, "hole_mass_mₑ": 1.7, "hole_masses_by_direction_mₑ": {"in the ab plane": 1.7, "along c": 1.6}, "hole_density_of_states_mass_mₑ": 1.9, "effective_density_of_valence_states_at_300_K_per_cm3": 6.7e+19, "distance_to_the_next_valence_band_of_its_spin_eV": 0.41}, "ground_state": {"method": "r²SCAN", "program": "dft", "energy_above_hull_meV_per_atom": 121, "magnetic_order": "antiferromagnetic"}, "notes_on_the_results": {"notes": ["The gap of these bands, 1.57 eV, is well under HSE06's, 2.94, so their edges may be other states than the real ones, or have other shapes.", "The magnetic cell is twice as large as the crystal's primitive cell. That folds the bands, so the next band can be the same one, brought from another wavevector.", "The remaining notes are on the crystal's structure and ground state.", "In its magnetic order, a distortion strains the crystal by up to 0.3%, which is averaged out in the structure that is given.", "Without a U, the gap in r²SCAN of a compound with moments on an open d shell can be several times too narrow."], "on_the_method": {"known_error": "We have no test on magnets or on bands as narrow as its electrons', whose masses depend strongly on the functional, and whose real carriers often hop as small polarons."}}, "run_times": {"this_property": ["r²SCAN single point with band energies, 5 runs (16 atoms, 196 k-points, spin-polarised): from 28 s (bands at 132 k-points) to 43 s (bands at 320 k-points) on 16 vCPUs (AMD EPYC), summing to 2.8 min.", "BoltzTraP2, band interpolation and Boltzmann transport (16 atoms, 8 bands, 588 irreducible k-points): 12 s on 4 vCPUs (AMD EPYC).", "Together these used 45 vCPU-minutes."]}}